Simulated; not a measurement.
{"formula": "K5AgO2Cl2", "space_group": "Cmmm", "property": "orbital make-up of the electronic states", "method": {"name": "r²SCAN+rVV10, with Löwdin's projections of the states", "program": "our DFT code", "known_error": "In our tests on 61 crystals, our DFT code and VASP agreed within 0.05 eV on a centre and 1 point on a share nine times in ten, but another choice of orbitals often changes a share by 10 to 60% of itself, and typically moves a centre by 0.1 eV, or by 0.3 for an early metal's d and 0.7 for a metal's p."}, "notes": ["Our DFT code projects the states on free atoms' orbitals, made orthogonal by Löwdin's method, and our own script averages over energy, so counts and shares are approximate.", "A shell's centre is the mean energy of the middle 80% of its filled states, over all its element's atoms, and its marks are the means around their 10% and 90% points. Its count includes its share of the bonds, so a formally empty shell has one too.", "What a shell has below the lowest energy that is counted, as in the 2s bands of N, O and F, is left out, so its count can be short.", "Energies are from the valence-band top, and states are counted down to −12 eV, or −17 for K 3p. A shell may have gaps between its marks, so its centre is a mean and needn't be a level. Weight in a distant band can pull a mark far out, and the centre too.", "The shares of the highest filled and the lowest empty state are means over any states that are degenerate with them. Those within 0.3 eV can differ, since a flatter band nearby can outweigh that state.", "The remaining notes are on the crystal's structure and ground state.", "r²SCAN+rVV10 puts Cu's and Ag's filled d levels too high, so such a compound's gap is typically 0.8 to 1.5 eV too narrow, and can close."], "caution": "Some of these results are doubtful; see the notes after them.", "structure": {"cell": {"a": 9.004, "b": 10.494, "c": 5.209}, "sites": [["K", "2a", 0, 0, 0], ["K", "4e", 0.25, 0.25, 0], ["K", "4h", 0.28, 0, 0.5], ["Ag", "2b", 0.5, 0, 0], ["O", "4g", 0.2763, 0, 0], ["Cl", "4j", 0, 0.2011, 0.5]], "relaxed_in": "r²SCAN+rVV10", "starting_structure": "a calculated one, made by putting other elements into a structure from the Materials Project or the Crystallography Open Database and relaxing it with the learned potential PET-OMat"}, "values": {"filled_shells": {"K 3p": {"electrons_per_atom": 6.0, "centre_eV": -13.63, "lower_mark_eV": -13.9, "upper_mark_eV": -13.2}, "Ag 4d": {"electrons_per_atom": 9.6, "centre_eV": -3.38, "lower_mark_eV": -4.2, "upper_mark_eV": -1.4}, "O 2p": {"electrons_per_atom": 5.3, "centre_eV": -1.24, "lower_mark_eV": -3.5, "upper_mark_eV": -0.2}, "Cl 3p": {"electrons_per_atom": 5.7, "centre_eV": -3.63, "lower_mark_eV": -3.8, "upper_mark_eV": -3.4}}, "shares_within_0.3_eV_of_the_valence_band_top_percent": {"O 2p": 78, "Ag 4d": 17, "the rest": 5}, "shares_within_0.3_eV_of_the_conduction_band_bottom_percent": {"O 2p": 8, "Ag 4d": 7, "Cl 3p": 1, "the rest": 83}, "shares_of_the_highest_filled_state_percent": {"O 2p": 81, "Ag 4d": 15, "the rest": 4}, "shares_of_the_lowest_empty_state_percent": {"Ag 4d": 9, "O 2p": 7, "the rest": 84}}, "ground_state": {"method": "r²SCAN+rVV10", "program": "our DFT code", "energy_above_hull_meV_per_atom": 5, "magnetic_order": "none"}, "notes_on_the_results": {"notes": ["The highest energy at which K 3p holds most of the states is −12.95 eV, and the next band begins 8.40 eV above that.", "The rest of the states lies in shells that aren't named, such as most elements' outer s, or in no orbital, as between the atoms. At the conduction-band bottom it is so large that the named shells are a poor description. Most metals' empty p shells aren't projected on, so their neighbours' counts and shares take in part of that weight."]}, "run_times": {"this_property": ["Our DFT code, r²SCAN+rVV10 single point with density of states (10 atoms, 80 k-points, 704-point k-mesh for the density of states): 32 s on 16 vCPUs (Intel Xeon)."]}}